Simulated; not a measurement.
{"formula": "CoAuSe2", "space_group": "R-3m", "property": "Seebeck coefficient against doping and temperature", "of": {"carriers": "electrons"}, "method": {"name": "Boltzmann equation at a constant relaxation time, on HSE06's bands with spin–orbit coupling, as our own script fitted them to its levels and r²SCAN's", "program": "The DFT code and BoltzTraP2 26.3.1", "known_error": "In our tests on five undoped semimetals at 300 K, it had the wrong sign in two, and missed the measured coefficients by 8 to 79 μV/K, while it gave another, Fe₂VAl, a false gap of about 1 eV. In later tests with the DFT code on ScAs and WSi₂, whose bands overlap by over 1 eV, it had the right signs, and missed their small coefficients by up to 7 μV/K. Our only test on a doped crystal whose bands overlap by over 0.1 eV in r²SCAN was Cu₃SbSe₄, which is really a semiconductor, and there it missed measured coefficients by up to 370 μV/K."}, "notes": ["BoltzTraP2 interpolated the bands from 393 k-points that symmetry leaves distinct, and misses further points near the edges by about 1 meV.", "Each mass is that of one parabolic band with as many electrons and the same conductivity or Seebeck coefficient. Those are of the electrons alone, and count the undoped crystal's own among them.", "The values without an axis are for grains of all orientations side by side.", "While one sign of carrier conducts, the coefficient depends on how the relaxation time changes with energy, and not on its length. The second set of values has scattering in proportion to the density of states, which in doped crystals missed measurements by more, nearly always falling short, and sometimes had the wrong sign.", "Doping only moves the Fermi level in the static crystal's bands, which is crude at 10²¹ per cm³. Phonon drag and polarons are left out, and whether the crystal can be so doped or so heated isn't calculated."], "caution": "Some of these results are doubtful; see the notes after them.", "values": {"net_doping_per_cm3": [1e+18, 1e+19, 1e+20, 1e+21], "seebeck_coefficient_microvolt_per_K": {"300 K": [-553, -357, -171, -55], "600 K": [-194, -422, -260, -111], "900 K": [-97, -227, -314, -155]}, "seebeck_coefficient_with_scattering_by_density_of_states_microvolt_per_K": {"300 K": [-497, -306, -128, -16], "600 K": [234, -215, -198, -48], "900 K": [184, 140, -188, -85]}, "seebeck_coefficient_by_axis_microvolt_per_K": {"a": {"300 K": [-553, -357, -172, -57], "600 K": [-125, -416, -263, -116], "900 K": [-43, -181, -316, -160]}, "c": {"300 K": [-553, -356, -170, -53], "600 K": [-318, -431, -257, -105], "900 K": [-208, -308, -311, -147]}}, "conductivity_over_relaxation_time_1e18_per_ohm_m_s": {"300 K": [0.062, 0.62, 6.1, 54], "600 K": [0.21, 0.62, 5.8, 53], "900 K": [1.2, 1.3, 5.6, 51]}, "conductivity_over_relaxation_time_by_axis_1e18_per_ohm_m_s": {"a": {"300 K": [0.053, 0.53, 5.3, 47], "600 K": [0.2, 0.54, 5.0, 47], "900 K": [1.2, 1.2, 4.9, 45]}, "c": {"300 K": [0.081, 0.8, 7.9, 68], "600 K": [0.22, 0.78, 7.4, 65], "900 K": [1.1, 1.4, 6.9, 61]}}, "undoped_seebeck_coefficient_microvolt_per_K": {"300 K": -35, "600 K": -69, "900 K": -81}, "undoped_seebeck_coefficient_with_scattering_by_density_of_states_microvolt_per_K": {"300 K": 517, "600 K": 270, "900 K": 187}, "undoped_seebeck_coefficient_by_axis_microvolt_per_K": {"a": {"300 K": 81, "600 K": 1, "900 K": -26}, "c": {"300 K": -274, "600 K": -213, "900 K": -194}}, "undoped_conductivity_over_relaxation_time_1e18_per_ohm_m_s": {"300 K": 0.0023, "600 K": 0.2, "900 K": 1.2}, "undoped_conductivity_over_relaxation_time_by_axis_1e18_per_ohm_m_s": {"a": {"300 K": 0.0024, "600 K": 0.21, "900 K": 1.2}, "c": {"300 K": 0.0023, "600 K": 0.2, "900 K": 1.1}}, "undoped_carriers_of_each_sign_per_cm3": {"300 K": 1.7e+16, "600 K": 1.6e+18, "900 K": 1e+19}, "fermi_level_above_the_conduction_band_bottom_eV": {"300 K": [-0.1, -0.04, 0.03, 0.21], "600 K": [-0.22, -0.14, -0.01, 0.19], "900 K": [-0.26, -0.23, -0.08, 0.16]}, "conductivity_mass_in_electron_masses": {"300 K": [0.45, 0.45, 0.46, 0.52], "600 K": [0.48, 0.48, 0.48, 0.54], "900 K": [0.51, 0.51, 0.52, 0.56]}, "seebeck_mass_in_electron_masses": {"300 K": [1.6, 1.6, 1.6, 1.9], "600 K": [1.7, 1.7, 1.7, 2.1], "900 K": [1.9, 1.9, 1.9, 2.1]}, "highest_power_factor_over_relaxation_time_1e10_W_per_m_K2_s": {"300 K": 19, "600 K": 65, "900 K": 120}, "doping_at_that_power_factor_per_cm3": {"300 K": 2e+20, "600 K": 1e+21, "900 K": 1e+21}, "seebeck_coefficient_at_that_power_factor_microvolt_per_K": {"300 K": -134, "600 K": -111, "900 K": -155}, "gap_of_these_bands_eV": 0.36}, "structure": {"cell": {"a": 3.539, "c": 21.808}, "sites": [["Co", "3a", 0, 0, 0], ["Au", "3b", 0, 0, 0.5], ["Se", "6c", 0, 0, 0.3885]], "relaxed_in": "r²SCAN", "starting_structure": "a calculated one, made by putting other elements into a structure from the Materials Project or the Crystallography Open Database and relaxing it with the learned potential PET-OMat"}, "ground_state": {"method": "r²SCAN", "program": "dft", "energy_above_hull_meV_per_atom": 0, "magnetic_order": "none"}, "notes_on_the_results": {"notes": ["The bands are r²SCAN's, corrected by a fit to HSE06's own levels at 52 k-points. Near the edges the fit misses a point that is left out of it by about 4 meV, on average.", "The bands have a gap of 0.36 eV, against an overlap of 0.19 eV in r²SCAN with spin–orbit coupling.", "Within 0.3 eV of their bottom, the conduction bands have minima at a point near k = (0, 0.33, 0.89) (6 valleys). Here k is in the reciprocal axes of the conventional cell. Valleys with a barrier of under 15 meV between them count as one.", "If the real crystal has a gap, even HSE06 may leave it too narrow or closed, since the structure was relaxed without one, which can move the bonds that set it.", "The undoped crystal's own electrons and holes change the coefficient by 10 μV/K or more up to 10¹⁹ per cm³ at 600 K and up to 10¹⁹ at 900 K, and the second set's often at heavier doping and lower temperature too. Those values hang on the gap, and on giving electrons and holes the same relaxation time.", "The undoped values hang on the gap, and the coefficient above all on the assumption that electrons and holes have the same relaxation time. At 300, 600 and 900 K the two sets disagree even in its sign, so the bands alone don't settle it. At 300 K they hold only for a perfect crystal, since a real one's defects can outnumber so few carriers.", "The highest power factor is sought among the dopings of 10¹⁷ to 10²¹ per cm³ that give the coefficient the carriers' own sign, and leave the Fermi level within 0.5 eV of the gap. At 600 and 900 K it is still rising at one of those limits.", "The remaining notes are on the crystal's structure and ground state.", "The ground state's bands, in r²SCAN, touch or overlap only slightly, and that functional can close a real gap.", "Spin–orbit coupling takes the ground state's density of states at the Fermi level from 0.05 to 0.08 per eV per atom."]}, "run_times": {"this_property": ["r²SCAN+SOC single point with band energies, 5 runs (4 atoms, 722 k-points): from 7 s (bands at 66 k-points) to 26 s (bands at 107 k-points) on 16 vCPUs, summing to 58 s.", "r²SCAN+SOC single point with band energies, 3 runs (4 atoms, 722 k-points): from 28 s (bands at 9 k-points) to 37 s (bands at 11 k-points) on 4 vCPUs (Intel Xeon), summing to 94 s.", "Gaussian-process model of a hybrid's correction to the bands, 3 runs: 1 to 2 s each on 4 vCPUs (AMD EPYC), summing to 4 s.", "HSE06+SOC single point with band energies, 2 runs (4 atoms, 81 k-points, light settings): 30 s (bands at 22 k-points) and 39 s (bands at 18 k-points) on 16 vCPUs (AMD EPYC).", "BoltzTraP2, band interpolation and Boltzmann transport (4 atoms, 4 bands, 393 irreducible k-points): 5 s on 4 vCPUs (AMD EPYC).", "BoltzTraP2, band interpolation and search for valleys (4 atoms, 4 bands, 393 irreducible k-points): 4 s on 4 vCPUs (AMD EPYC).", "Together these used 41 vCPU-minutes."]}}